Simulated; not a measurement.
{"formula": "KIrF6", "space_group": "R-3", "property": "refractive index and optical absorption", "method": {"name": "r²SCAN by independent particles, moved to HSE06's gap, without excitons, local fields, phonons or spin–orbit coupling", "program": "dft", "known_error": "We have no test on magnets, and in our tests on 54 other crystals with direct gaps over 1.2 eV, it missed the refractive index measured below the gap by 3% on average."}, "notes": ["Spin–orbit coupling, which is left out, may change the gap and this spectrum.", "The onsets share the error of HSE06's gap. In our one test on a magnet of a 4d or 5d metal HSE06's gap was about 2 eV wider than the measured one, and in 44 magnetic insulators of 3d metals it missed by 0.7 eV on average.", "The remaining notes are on the crystal's structure and ground state.", "The magnetic orders were compared without spin–orbit coupling, which is strong on Ir, and can change which is lowest.", "r²SCAN can choose the wrong magnetic order, or give one to a crystal that really has none."], "caution": "Some of these results are doubtful; see the notes after them.", "structure": {"cell": {"a": 7.437, "c": 7.307}, "sites": [["K", "3a", 0, 0, 0], ["Ir", "3b", 0, 0, 0.5], ["F", "18f", 0.0632, 0.2295, 0.6524]], "relaxed_in": "r²SCAN", "starting_structure": "a calculated one from the Materials Cloud three-dimensional crystals database, as copied in the data set Massive Atomic Diversity"}, "values": {"refractive_index_at_long_wavelengths": 1.69, "electronic_permittivity": 2.84, "refractive_index_at_589_nm": 1.4, "refractive_index_at_589_nm_by_polarisation": {"across c": 1.09, "along c": 1.19}, "birefringence_at_long_wavelengths": 0.048, "birefringence_at_589_nm": 0.796, "abbe_number": null, "onset_of_direct_absorption_at_1_per_μm_eV": 2.01, "onset_above_band_gap_eV": 0.02, "onset_of_direct_absorption_at_10_per_μm_eV": 2.04, "direct_absorption_at_589_nm_per_μm": 14, "efficiency_of_an_ideal_solar_cell_0.5_μm_thick_by_direct_absorption_percent": 7.1}, "ground_state": {"method": "r²SCAN", "program": "dft", "energy_above_hull_meV_per_atom": 0, "magnetic_order": "antiferromagnetic"}, "notes_on_the_results": {"notes": ["Every transition is moved up by 1.52 eV, which makes the least direct gap 2.01 eV, as in HSE06. That is also its band gap, to within 0.02 eV.", "The transition across r²SCAN's least direct gap is forbidden or nearly so: its Kane energy 2|p|²/m is under 0.01 eV. No transition at that point up to 3.0 eV higher has a mean Kane energy of 1 eV. But absorption is strong just above that gap, so the transition across the least direct gap doesn't describe the edge.", "Some polarisation reaches 1 per μm at 2.01 eV, but from 2.16 to 2.50 eV none does, and only at 2.57 eV do they all. In between, the strongest absorption falls back to 0.00 per μm, at 2.28 eV.", "Up to 9 eV, the mean ε₂, smoothed, has 5 peaks, of which the lowest in energy and the most prominent are 0.94 at 2.1 eV, 0.59 at 3.2 eV, 4.2 at 5.2 eV and 3.9 at 5.6 eV.", "Light of 589 nm lies above the direct gap, so the index there is the real part of a complex one, which we haven't tested and which can change fast with the wavelength. The mean index doesn't rise from 656 nm to 486, where it is 1.83 and 1.72, so it has no Abbe number.", "The mean indices, the absorption, its onsets and the efficiency are from n and k averaged over the three principal polarisations, whose permittivities are the eigenvalues of the complex tensor. The electronic permittivity is the mean of those eigenvalues in the static limit, and so needn't be the mean index squared. At 589 nm the three polarisations have indices of 0.91, 1.59 and 1.70, and coefficients 4πk/λ of 39, 1.7 and 0.29 per μm. The calculated state has less symmetry than the space group, so the principal polarisations aren't those that the space group singles out, and this spectrum is that of one domain. A figure across c is from ε averaged over that plane. The onsets that are given for single polarisations are for linear ones, which needn't be these. Where the polarisations differ much, a real film or powder can be far from their mean, depending on its grains' size and orientation. Strong transitions at lower photon energies push at least one polarisation's ε₁ near or below zero there. Local fields and those transitions' lifetimes would move and weaken that resonance, so the values at this wavelength are only rough.", "Sunlight (AM1.5G) offers 14.7 mA/cm² above the band gap of 1.99 eV, of which a film 500 nm thick on a mirror, with no reflection at its front, absorbs 4.6. With only the radiative loss of a perfect absorber with that gap, a film's efficiency would be 7.1%. That is as uncertain as the absorption near the edge.", "The shift exceeds the gap that it corrects, so the strength of the absorption near the edge is uncertain. Where that absorption is strong, the index is uncertain too, even at long wavelengths. In a magnet one shift for all transitions is crude, and those within an ion's own shell, which colour many such crystals, are missing. Its magnetic order, with its orbitals, has less symmetry than the given structure, and so adds to any difference between polarisations. Domains, or warmth, would average that part out. If p, d or f levels of Ir form a band edge, spin–orbit coupling mixes them, which can brighten a weak or forbidden transition, though not one that parity forbids, and can shrink the spread between polarisations.", "The order of its spins splits polarisations that the given structure makes alike, so the spread of the onsets is unsure, and the birefringence may owe something to that order.", "The remaining notes are on the crystal's structure and ground state.", "In its magnetic order, a distortion strains the crystal by up to 1.6% and shifts atoms by up to 0.04 Å, which is averaged out in the structure that is given.", "Without a U, the gap in r²SCAN of a compound with moments on an open d shell can be several times too narrow.", "By the formula's charges, its Ir has four 5d electrons, and in an octahedron spin–orbit coupling usually leaves such an ion with no moment (J = 0). So the real crystal may well have no moments on Ir, and no order of them. In our tests K₂OsBr₆ and Ba₂YIrO₆ kept their moments even with the coupling, though both are really non-magnetic (Warzanowski et al., doi:10.1103/PhysRevB.108.125120, 2023; and Hammerath et al., arXiv:1707.06027, 2017)."]}, "run_times": {"this_property": ["HSE06 single point with band energies (16 atoms, 36 k-points, bands at 5 k-points, spin-polarised): 39 s on 16 vCPUs (AMD EPYC).", "r²SCAN single point with independent-particle optics, 2 runs (16 atoms, 160 k-points, spin-polarised): 25 s (1 k-point for the optics, 29 empty bands) and 25 min (60 empty bands) on 16 vCPUs (AMD EPYC).", "Together these used 6.9 vCPU-hours."]}}